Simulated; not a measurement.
{"property": "capture of carriers at a defect's level", "host": "diamond", "formula": "C", "space_group": "Fd-3m", "defect": "As on a site of C next to O on a site of C", "symbol": "As_C–O_C", "level": "(+1/0)", "method": "Every value is calculated by DFT, and not measured, in our plane-wave PAW DFT code. Each is under its method's name: the screened hybrid HSE06; DD-r²SCAN, which is r²SCAN with a share of 1/ε∞ = 0.173 of unscreened exact exchange; the middle-range hybrid HISS; or plain r²SCAN, whose gap is too narrow. The cell has 216 sites, on r²SCAN's lattice, with a shifted 2×2×2 k-mesh and smooth cutoffs centred on 510 eV (HSE06 and HISS) and 540 eV (DD-r²SCAN and r²SCAN). Each charge's start came from a search of many sites, shapes and spins in r²SCAN and HSE06, on an earlier build, or from further HSE06 relaxations that bettered it. HSE06 relaxed those starts. To find two states that a downhill path joins, one charge's structure is then given the other charge and relaxed. Each method relaxed both states at those spins, and followed each along the line through the minima, with closed shells kept unpolarised. Lower electronic states were searched for at both minima's structures, and not at the other points. The points take a looser SCF tolerance than the default, which moved a test's energy by under 0.2 meV. Where the carrier leaves its orbital on the defect, the difference of the two curves is extended as a straight line. Levels have Kumagai and Oba's correction (Phys. Rev. B 89, 195205), and count from that method's own band edges. Cross-sections follow Alkauskas, Yan and Van de Walle (Phys. Rev. B 90, 075202), on each method's anharmonic curves. All take HSE06's electron–phonon coupling with the bands within 26 meV of the edge, uncorrected for the cell's charge, and a point charge's Sommerfeld factor at HSE06's harmonic mean mass. That analysis is by our own code. There is no spin–orbit coupling, dispersion term, vibrational entropy or narrowing of the gap by vibrations.", "lab_check": {"result": "This kind missed most of the marks that were set before it was compared with measurements. Only its levels passed. The figures are HSE06's, mostly for Si, Ge and GaN, and no gate oxide or silicon nitride was checked.", "levels": "Passed in HSE06 and DD-r²SCAN, and missed in the other two. 55 of 57 were found, and missed by 0.13 eV on average (10% of the gap), and by up to 0.67. DD-r²SCAN's missed by 0.13, HISS's by 0.18 and r²SCAN's by 0.28. Differences within a host missed by 0.14 eV, which is 90% of their mean size, though those over 0.2 eV had the right sign in 93% of pairs. The only three in oxides (Ga₂O₃ and ZnO) were all about 0.4 eV too shallow (34 to 71% of their depth). HSE06's gaps of GaN and AlN are 8% too narrow, and the other hybrids' 5 to 16% too wide. Oxides' gaps may be further off.", "relaxation_energies": "Missed. 20 were too large by 0.17 eV on average (53% of the measured mean), as an offset and not a factor, and the other hybrids' were larger still. In GaN about 0.07 eV of that comes from how the measured ones are defined. Changes within a host were good to 28%, and those over 0.1 eV had the right sign in 96% of pairs. Ten phonon energies were 37% too low, largely as they leave out the ions beyond the cell.", "light": "Missed. All 16 energies were too low, by 0.45 eV on average (17%; DD-r²SCAN's missed by 12% and HISS's by 11%) and by up to 1.3 in ZnO, though changes over 0.2 eV within a host all had the right sign. Ten widths in GaN were within 11% on average, but their order was unreliable.", "cross_sections": "Missed badly. 30 of 44 got a value. The 16 that release under three times their relaxation energy were off by a median factor of 10, and by up to 10⁵. The other 14 were off by a median factor of about 6,000, and by up to 10¹⁰ or more, nearly all too low, as were all 7 at attractive centres.", "barriers": "Missed. The cross-sections' own had a value for only 11, which missed by 0.02 eV on average, or as much as their size. Of the 16 classical barriers on the curves, 8 were under 0.1 eV, and the rest were 0.12 to 2.3 eV. So a high barrier or a small cross-section here doesn't show that the real capture is slow."}, "known_error": "A random sample, of 69 levels of 25 defects, was repeated in HSE06 in a cell about twice as large, at one k-point. In gaps over 2 eV the levels moved by 0.3% of the gap on average, the relaxation energies by 1.5% of their mean and the barriers by 5% of theirs. In narrower gaps those were 1.3%, 7% and 27%, the last mostly in a few cases. Cross-sections typically moved under twofold, but at worst by over 10⁵ (in Ge). By the later, fuller set of those repeats, about one in nine distances between the minima, and one in seven Huang–Rhys factors, moved by 10% or more. Searching 26 crossings in all coordinates changed their barriers by about 20% of their mean, and lowered 5 by over 0.1 eV. In a small cell, VASP's HSE06 repeated 172 sums of the two relaxation energies to 0.3% of their mean in the wider gaps, and to 0.5% in the narrower. In one more it ended in another electronic state, and was 55% higher. A barrier that rests on an extended curve is rough. Searching 61 defects again, with three times the random moves, found a lower state at 7 of their 183 stable charges (4%).", "definitions": "Q is the mass-weighted distance along the straight line from the higher charge's minimum (x = 0) to the lower's (x = 1). A charge's relaxation energy is its energy at the other's structure above its own minimum. Its phonon energy is from the cell's curvature along Q about that minimum, and its Huang–Rhys factor counts the phonons in its relaxation. A barrier on the curves is the least classical energy at which the two states meet, with the carrier at its band's edge. Tunnelling or a crossing off the line can make a real activation energy far lower, and a repulsive centre's field adds to it. Marcus's is (released − λ)²/4λ, for the mean relaxation energy λ, where the two are within twofold. A capture is inverted if it releases more than the final charge's relaxation energy. Light's energies are vertical ones, between the level and that band's edge. They're given where they lie in the gap and both charges keep the carrier on the defect, and don't show that it glows. A width is at half height, for a Gaussian. It takes one vibration along the line for all those in the cell, and so is narrower than they would give wherever soft and stiff ones both take part. A cross-section is for direct capture by many phonons alone, into one final structure, and is the coefficient over √(3kT/m), with the density-of-states mass. It leaves out capture through excited or hydrogen-like states, other vibrations, Auger capture and light, so a real one can be far larger. The carrier is taken to be in its band, though many oxides trap holes by themselves. A host's atom between the sites, with an empty site beside it, has sometimes just swung aside by about 1 Å, with its bonds whole. A small v is a vacancy.", "notes_with_values_in_HSE06_unless_they_name_another_method": ["Some of these results are doubtful; see the notes after them."], "band_gap_eV": {"HSE06": 5.3, "DD-r²SCAN": 5.59, "HISS": 6.02, "r²SCAN": 4.36}, "level_above_valence_band_eV": {"HSE06": 2.43, "DD-r²SCAN": 2.4, "HISS": 2.79, "r²SCAN": 1.76}, "distance_between_the_minima_u½Å": {"HSE06": 2.21, "DD-r²SCAN": 2.16, "HISS": 2.14, "r²SCAN": 2.22}, "longest_move_of_an_atom_Å": {"HSE06": 0.33, "DD-r²SCAN": 0.33, "HISS": 0.32, "r²SCAN": 0.34}, "states": [{"charge": 1, "net_spin_μB": 0, "structure_in_HSE06": "One As lies 0.32 Å from a 4-fold site of C, with 1 O at 1.77 Å and 4 C at 1.78 to 2.19 Å. One O lies 0.63 Å from a 4-fold site of C, with 2 C at 1.42 Å and 1 As at 1.77 Å. Those two atoms are 1.77 Å apart.", "relaxation_energy_eV": {"HSE06": 1.31, "DD-r²SCAN": 1.29, "HISS": 1.52, "r²SCAN": 1.07}, "phonon_energy_meV": {"HSE06": 79, "DD-r²SCAN": 80, "HISS": 86, "r²SCAN": 75}, "Huang_Rhys_factor": {"HSE06": 16.0, "DD-r²SCAN": 16.0, "HISS": 18.0, "r²SCAN": 14.0}}, {"charge": 0, "net_spin_μB": 1, "structure_in_HSE06": "One As lies 0.39 Å from a 4-fold site of C, with 1 O at 1.69 Å and 4 C at 1.81 to 2.16 Å. One O lies 0.67 Å from a 4-fold site of C, with 1 C at 1.30 Å and 1 As at 1.69 Å. Those two atoms are 1.69 Å apart.", "relaxation_energy_eV": {"HSE06": 1.42, "DD-r²SCAN": 1.56, "HISS": 1.66, "r²SCAN": 1.38}, "phonon_energy_meV": {"HSE06": 62, "DD-r²SCAN": 65, "HISS": 68, "r²SCAN": 61}, "Huang_Rhys_factor": {"HSE06": 23.0, "DD-r²SCAN": 24.0, "HISS": 25.0, "r²SCAN": 23.0}}], "electron_capture": {"reaction": "As_C–O_C(+1) + e⁻ → As_C–O_C(0)", "centre": "attractive", "energy_released_eV": {"HSE06": 2.87, "DD-r²SCAN": 3.19, "HISS": 3.23, "r²SCAN": 2.59}, "barrier_rests_on_an_extended_curve_in": "HSE06, DD-r²SCAN and HISS", "barrier_on_the_curves_eV": {"HSE06": "0.4 to 0.6, by where the extension begins", "r²SCAN": "not found, as the level stops moving"}, "Marcus's_barrier_eV": {"HSE06": 0.42, "DD-r²SCAN": 0.55, "HISS": 0.42, "r²SCAN": 0.38}, "emitted_light_eV": {"HSE06": 1.45, "DD-r²SCAN": 1.63, "HISS": 1.57, "r²SCAN": 1.22}, "absorbed_light_that_frees_the_carrier_eV": {"HSE06": 4.17, "DD-r²SCAN": 4.47, "HISS": 4.74, "r²SCAN": 3.67}, "doubts_on_the_cross_section": "An attractive centre often captures much faster through its hydrogen-like states.", "direct_multiphonon_cross_section_at_300_K_cm²": {"DD-r²SCAN": 3e-17, "HISS": 5.6e-16}, "its_range_among_the_hybrids_in_decades": 1.3, "in_HSE06": {"coupling_eV_per_u½Å": 0.037, "coupling_taken_at": "As_C–O_C(0)", "Sommerfeld_factor_at_300_K": 17.0}}, "hole_capture": {"reaction": "As_C–O_C(0) + h⁺ → As_C–O_C(+1)", "centre": "neutral", "energy_released_eV": {"HSE06": 2.43, "DD-r²SCAN": 2.4, "HISS": 2.79, "r²SCAN": 1.76}, "barrier_on_the_curves_eV": {"HSE06": "not found, as the level stops moving", "DD-r²SCAN": "not found, as the level stops moving", "HISS": "not found, as the level stops moving", "r²SCAN": "not found, as the level stops moving"}, "Marcus's_barrier_eV": {"HSE06": 0.21, "DD-r²SCAN": 0.17, "HISS": 0.23, "r²SCAN": 0.06}, "emitted_light_eV": {"HSE06": 1.12, "DD-r²SCAN": 1.11, "HISS": 1.27, "r²SCAN": 0.69}, "its_width_at_0_K_eV": {"HSE06": 0.29, "DD-r²SCAN": 0.29, "HISS": 0.35, "r²SCAN": 0.23}, "absorbed_light_that_frees_the_carrier_eV": {"HSE06": 3.85, "DD-r²SCAN": 3.96, "HISS": 4.45, "r²SCAN": 3.14}, "no_cross_section": "The curves give none."}, "agreement_between_methods": {"the_level_lies": {"in the gap's lower half": "HSE06, DD-r²SCAN, HISS and r²SCAN"}, "the_electron's_capture_is": {"inverted": "HSE06, DD-r²SCAN, HISS and r²SCAN"}, "the_hole's_capture_is": {"inverted": "HSE06, DD-r²SCAN, HISS and r²SCAN"}, "range_of_λ_among_the_hybrids_as_percent_of_its_mean": 16}, "atoms_in_HSE06": {"orbital_that_takes_the_carrier": "By Löwdin's projections at x = 0.5 and one k-point, which can make like atoms differ, it has 48% on C2 (mostly p), 15% on O1 (mostly s) and 6% on C1 (mostly p), and 4% on the half of the atoms that is furthest from the defect.", "bonds_and_near_distances_that_change_most_Å_from_+1_to_0": ["C2–O1 1.415 → 1.913", "C8–C2 1.598 → 1.478", "C1–O1 1.415 → 1.299", "As1–O1 1.766 → 1.693", "C7–C1 1.598 → 1.527", "C7–C9 1.562 → 1.516"], "columns": "atom | place at x = 0, in Å from the defect's middle | move to x = 1, in Å | moments at x = 0 and 1, in μB", "nearest_atoms": ["As1 | -0.31 0.77 -0.31 | 0.01 -0.10 0.07 | 0.00 0.03", "O1 | 0.31 -0.77 0.31 | 0.27 0.04 -0.18 | 0.00 0.11", "C1 | 1.29 -1.25 -0.60 | 0.12 0.00 -0.14 | 0.00 0.02", "C2 | -0.60 -1.25 1.29 | -0.16 0.07 0.14 | 0.00 0.47", "C3 | -1.53 1.77 0.51 | 0.00 -0.02 0.01 | 0.00 0.00", "C4 | 0.51 1.77 -1.53 | -0.01 -0.05 0.04 | 0.00 0.00", "C5 | -1.45 -0.24 -1.45 | 0.00 -0.01 0.00 | 0.00 0.01", "C6 | 1.24 0.97 1.24 | -0.03 -0.01 0.04 | 0.00 0.04", "C7 | 2.12 -0.15 -1.40 | 0.07 -0.03 -0.08 | 0.00 0.01", "C8 | -1.40 -0.15 2.12 | -0.07 0.01 0.07 | 0.00 0.04", "C9 | 3.02 -1.05 -2.31 | 0.04 0.00 -0.05 | 0.00 0.00"]}, "curves_in_HSE06": {"columns": "x | Q in u½Å | the cell's energy in eV above its own minimum, of As_C–O_C(+1) | of As_C–O_C(0). Brackets mark a point that the curve leaves out, as one charge's electrons are changing their state there or before it, and a dash one that wasn't obtained.", "points": ["-0.63 | -1.40 | 2.653 | (3.660)", "-0.50 | -1.10 | 1.444 | (2.583)", "-0.35 | -0.78 | 0.631 | (1.899)", "-0.24 | -0.53 | 0.260 | (1.614)", "0.00 | 0.00 | 0.000 | (1.416)", "0.25 | 0.55 | 0.175 | 1.104", "0.50 | 1.11 | 0.542 | 0.548", "0.75 | 1.66 | 0.940 | 0.141", "1.00 | 2.21 | 1.307 | 0.000", "1.25 | 2.76 | 1.711 | 0.141", "1.52 | 3.35 | 2.308 | 0.603", "1.78 | 3.94 | 3.186 | 1.408", "2.06 | 4.55 | 4.438 | 2.610"]}, "host_crystal": {"primitive_cell_Å": ["0.0000 1.7799 -1.7799", "-1.7799 -1.7799 0.0000", "0.0000 1.7799 1.7799"], "supercell_matrix": [[-3, 0, 3], [-3, 0, -3], [-3, -6, -3]], "nearest_image_Å": 10.7, "means_over_directions_in_r²SCAN": {"optical_permittivity": 5.78, "static_permittivity": 5.78}, "masses_of_one_band_and_valley_in_HSE06": {"electron": {"density_of_states": 0.48, "harmonic_mean": 0.37}, "hole": {"density_of_states": 0.61, "harmonic_mean": 0.33}}}, "notes_on_the_results": {"notes_with_values_in_HSE06_unless_they_name_another_method": ["This As_C–O_C(0) lies 0.54 eV above the lowest that was found at that charge, and so is metastable. The level between the two charges' lowest states is at 1.89 eV from the valence band's edge.", "As_C–O_C(0) is never the lowest charge if another defect of the same atoms counts at -1 (a negative U), by at least 0.01 eV: +1 and -1 are equal at 1.88 eV from the valence band's edge.", "In HSE06, DD-r²SCAN, HISS and r²SCAN the level stops moving along the line before it reaches the valence band. An excited state, which an extended curve may follow, or other motions could still take it there, so this doesn't show that holes are captured slowly.", "In HSE06, DD-r²SCAN, HISS and r²SCAN the carrier changes its orbital on the defect between the minima. The curves keep to one orbital, so barriers beyond that change are less sure.", "In r²SCAN the level stops moving along the line before it reaches the conduction band. An excited state, which an extended curve may follow, or other motions could still take it there, so this doesn't show that electrons are captured slowly."]}, "run_times": ["HSE06 relaxation and search for lower electronic states in our DFT code, 4 runs (216 atoms): 33 to 103 s each on one H100.", "HSE06 in our DFT code: both charges' relaxations, the points of both curves, and the searches for lower electronic states (216 atoms): 266 s on one H100.", "HSE06 relaxation of the perfect supercell, and band edges in the primitive cell, in our DFT code (216 atoms): 13 s on one H100.", "HSE06 electron–phonon couplings with the band edges in our DFT code (216 atoms): 153 s on one H100.", "DD-r²SCAN in our DFT code: both charges' relaxations, the points of both curves, and the searches for lower electronic states (216 atoms): 394 s on one H100.", "DD-r²SCAN relaxation of the perfect supercell, and band edges in the primitive cell, in our DFT code (216 atoms): 15 s on one H100.", "HISS in our DFT code: both charges' relaxations, the points of both curves, and the searches for lower electronic states (216 atoms): 293 s on one H100.", "HISS relaxation of the perfect supercell, and band edges in the primitive cell, in our DFT code (216 atoms): 24 s on one H100.", "r²SCAN in our DFT code: both charges' relaxations, the points of both curves, and the searches for lower electronic states (216 atoms): 1,305 s on 32 vCPUs (Intel Xeon 6975P-C).", "r²SCAN relaxation of the perfect supercell, and band edges in the primitive cell, in our DFT code (216 atoms): 38 s on 32 vCPUs (Intel Xeon)."]}